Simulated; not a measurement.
{"formula": "Cs2Fe(CO3)2", "space_group": "C2/m", "property": "orbital make-up of the electronic states", "method": {"name": "r²SCAN+U (U = 2.5 eV on Fe), with Löwdin's projections of the states", "program": "our DFT code", "known_error": "In our tests on eleven compounds of Cr to Ni, VASP's U, which acts on other orbitals than our DFT code's, gave the d states 1 to 9 points more of the valence edge, in one made the lowest empty state another band's, and moved the d states' centre up by up to 0.4 eV and the anion's p down by up to 0.6 in the five where those were compared, while another choice of orbitals often changes a share by 10 to 60% of itself."}, "notes": ["Our DFT code projects the states on free atoms' orbitals, made orthogonal by Löwdin's method, and our own script averages over energy, so counts and shares are approximate.", "A shell's centre is the mean energy of the middle 80% of its filled states, over all its element's atoms, and its marks are the means around their 10% and 90% points. Its count includes its share of the bonds, so a formally empty shell has one too.", "What a shell has below the lowest energy that is counted, as in the 2s bands of N, O and F, is left out, so its count can be short.", "Energies are from the valence-band top, and states are counted down to −12 eV, or −17 for Cs 5p. A shell may have gaps between its marks, so its centre is a mean and needn't be a level. Weight in a distant band can pull a mark far out, and the centre too.", "The U lowers the filled states of the shell that it acts on and raises the empty ones, so these figures depend on its size.", "The shares of the highest filled and the lowest empty state are means over any states that are degenerate with them. Those within 0.3 eV can differ, since a flatter band nearby can outweigh that state.", "The rest of the states lies in shells that aren't named, such as most elements' outer s, or in no orbital, as between the atoms. Most metals' empty p shells aren't projected on, so their neighbours' counts and shares take in part of that weight.", "The empty d shell of Cs isn't projected on, so the other atoms' shares take in part of that weight.", "These states are calculated without spin–orbit coupling, which would split Cs 5p.", "The remaining notes are on the crystal's structure and ground state.", "In our tests on oxides, the gap in r²SCAN with a U missed measured ones by 0.5 eV on average, and was about as often too wide as too narrow.", "r²SCAN+U can choose the wrong magnetic order, or give one to a crystal that really has none.", "With a U, an order of the d orbitals can distort a crystal far more than it really does."], "caution": "The crystal's structure or ground state is in some doubt; see the notes after the results.", "structure": {"cell": {"a": 9.209, "b": 5.428, "c": 7.545, "beta": 115.13}, "sites": [["Cs", "4i", 0.2207, 0, 0.6478], ["Fe", "2a", 0, 0, 0], ["C", "4i", 0.3812, 0, 0.169], ["O", "4i", 0.2453, 0, 0.1838], ["O", "8j", 0.0498, 0.2936, 0.8303]], "relaxed_in": "r²SCAN+U (U = 2.5 eV on Fe)", "starting_structure": "a calculated one from the Open Quantum Materials Database"}, "values": {"filled_shells": {"Cs 5p": {"electrons_per_atom": 5.9, "centre_eV": -7.9, "lower_mark_eV": -8.7, "upper_mark_eV": -6.4}, "Fe 3d": {"electrons_per_atom": 6.2, "centre_eV": -3.35, "lower_mark_eV": -6.0, "upper_mark_eV": -0.4}, "C 2p": {"electrons_per_atom": 1.4, "centre_eV": -7.02, "lower_mark_eV": -8.2, "upper_mark_eV": -5.8}, "O 2p": {"electrons_per_atom": 4.9, "centre_eV": -4.14, "lower_mark_eV": -8.5, "upper_mark_eV": -1.4}}, "shares_within_0.3_eV_of_the_valence_band_top_percent": {"Fe 3d": 88, "O 2p": 10, "C 2p": 1, "the rest": 1}, "shares_within_0.3_eV_of_the_conduction_band_bottom_percent": {"Fe 3d": 89, "O 2p": 6, "C 2p": 3, "the rest": 2}, "shares_of_the_highest_filled_state_percent": {"Fe 3d": 85, "O 2p": 14, "the rest": 1}, "shares_of_the_lowest_empty_state_percent": {"Fe 3d": 88, "C 2p": 5, "O 2p": 5, "the rest": 2}}, "ground_state": {"method": "r²SCAN+U", "program": "our DFT code", "energy_above_hull_meV_per_atom": 47, "magnetic_order": "antiferromagnetic"}, "notes_on_the_results": {"notes": ["The highest energy at which Cs 5p holds most of the states is −7.46 eV, with no empty range between that and the next filled states.", "The remaining notes are on the crystal's structure and ground state.", "The crystal's relaxation began in space group R-3m with 11 atoms in the primitive cell, and didn't keep that symmetry.", "The electrons with a U may settle in several states, and this is the lowest that a search found in this cell."]}, "run_times": {"this_property": ["Our DFT code, r²SCAN+U single point with density of states (22 atoms, 60 k-points, 528-point k-mesh for the density of states, spin-polarised): 3.1 min on 16 vCPUs (Intel Xeon)."]}}